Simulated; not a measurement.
{"formula": "TaMn", "space_group": "Pm-3m", "property": "plasma frequency and Fermi velocity", "method": {"name": "r²SCAN", "program": "The DFT code and BoltzTraP2 26.3.1", "known_error": "In our tests on 28 metals, its plasma frequencies missed the measured ones by 13% in the median and were mostly too high, most of all in the magnets Fe and FeSn, at 1.7 and 2.6 times the measured."}, "notes": ["BoltzTraP2 interpolated the bands from 240 irreducible k-points. The sums over the Fermi surface are at 300 K, without spin–orbit coupling. The plasma frequency is Drude's, unscreened. All electrons are taken to have one mean free path λ, which isn't calculated. Correlations that make electrons heavier are left out."], "values": {"plasma_frequency_eV": 4.57, "rms_fermi_velocity_1e5_m_per_s": 7.28, "resistivity_times_mean_free_path_1e-16_ohm_m2": 17.1}, "structure": {"cell": {"a": 3.045}, "sites": [["Ta", "1a", 0, 0, 0], ["Mn", "1b", 0.5, 0.5, 0.5]], "relaxed_in": "r²SCAN", "starting_structure": "a calculated one, made by putting other elements into a structure from the Materials Project or the Crystallography Open Database and relaxing it with the learned potential PET-OMat"}, "ground_state": {"method": "r²SCAN", "program": "dft", "energy_above_hull_meV_per_atom": 0, "magnetic_order": "none"}, "notes_on_the_results": {"notes": ["On their own k-mesh, these sums have 0.21 states per eV and atom at the Fermi level."]}, "run_times": {"this_property": ["r²SCAN single point with band energies, 3 runs (2 atoms, 1,458 k-points): from 5 s (bands at 110 k-points) to 10 s (bands at 320 k-points) on 4 vCPUs (AMD EPYC), summing to 24 s.", "BoltzTraP2, band interpolation and Boltzmann transport, 2 runs (2 atoms, 3 bands): 7 s (110 irreducible k-points) and 7 s (240 irreducible k-points) on 4 vCPUs (Intel Xeon).", "Together these used 2.5 vCPU-minutes."]}}